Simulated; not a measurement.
{"formula": "ZnNiTe", "space_group": "R3m", "property": "Bader charges", "method": {"name": "r²SCAN+rVV10, with Bader's analysis of the density", "program": "our DFT code", "known_error": "In our tests on over 100 crystals, our DFT code's and VASP's mean charges of an element differed by 0.01 e in the median, and by about 0.3 e at most, in perchlorates, where our DFT code's match a calculation with all the electrons."}, "notes": ["Sites are numbered by element in the order of the structure's list, and are given only where an element's atoms differ by 0.05 e or more.", "A Bader charge is not an oxidation state: in a salt it's usually smaller, and in an alloy it also counts how the atoms share the space.", "Our own script averages the atoms' charges, and gives any maximum of the density on a bond between two like atoms of a non-metal or metalloid to those atoms.", "Electrons between the atoms, as in an electride, count as an atom's unless the density has a maximum there.", "The values leave out spin–orbit coupling."], "values": {"mean_charges_e": {"Zn": 0.38, "Ni": -0.15, "Te": -0.23}, "charges_of_unlike_sites_e": {"Zn1": 0.44, "Zn2": 0.32, "Ni1": -0.09, "Ni2": -0.22, "Te1": -0.37, "Te2": -0.09}, "mean_basin_volumes_Å3": {"Zn": 12.5, "Ni": 12.3, "Te": 33.0}}, "structure": {"cell": {"a": 4.042, "c": 24.47}, "sites": [["Zn", "3a", 0, 0, 0], ["Zn", "3a", 0, 0, 0.3971], ["Ni", "3a", 0, 0, 0.1026], ["Ni", "3a", 0, 0, 0.7123], ["Te", "3a", 0, 0, 0.6098], ["Te", "3a", 0, 0, 0.8143]], "relaxed_in": "r²SCAN+rVV10", "starting_structure": "a calculated one from the Alexandria database"}, "ground_state": {"method": "r²SCAN+rVV10", "program": "our DFT code", "energy_above_hull_meV_per_atom": 72, "magnetic_order": "none"}, "run_times": {"this_property": ["Our DFT code, r²SCAN+rVV10 single point with Bader charges (6 atoms, 800 k-points): 53 s on 4 vCPUs (Intel Xeon)."]}}